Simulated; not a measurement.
{"formula": "HfTi2Ga", "space_group": "Cmcm", "property": "altermagnetism and spin splitting", "method": {"name": "r²SCAN", "program": "dft", "known_error": "Its classing of a given order agreed with a second analysis for all 137 antiferromagnets in our tests, so it is as sure as the calculated order and structure."}, "notes": ["In the calculated order, spins are parallel out to 2.72 Å, and opposed in all of the Ti1–Ti1 pairs at 2.89 Å and in all of the Ti1–Ti2 pairs at 2.99 Å. An element's sites are numbered as they come in the structure. The real crystal's pattern can be another.", "The values leave out spin–orbit coupling.", "The remaining notes are on the crystal's structure and ground state.", "r²SCAN can give a metal moments that are too large, or that the real one lacks, and can choose the wrong order."], "values": {"is_altermagnet": false, "largest_spin_moment_within_a_sphere_μB": 0.6}, "structure": {"cell": {"a": 3.894, "b": 19.482, "c": 3.795}, "sites": [["Hf", "4c", 0, 0.1958, 0.25], ["Ti", "4c", 0, 0.5561, 0.25], ["Ti", "4c", 0, 0.9393, 0.25], ["Ga", "4c", 0, 0.3394, 0.25]], "relaxed_in": "r²SCAN", "starting_structure": "a calculated one from the Alexandria database"}, "ground_state": {"method": "r²SCAN", "program": "dft", "energy_above_hull_meV_per_atom": 40, "magnetic_order": "antiferromagnetic"}, "notes_on_the_results": {"notes": ["It isn't an altermagnet, since an inversion takes one spin's atoms to the other's, which makes the two spins' bands the same at every k-point. None of the orders that were searched is one."]}}